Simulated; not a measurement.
{"series": "Scattering at the faces of Mo (bcc), with a thin quenched layer of SiO2", "what_changes": "the face", "about": "These values are gathered from the members' own records, and the series may have further members that aren't given here. A pair of members is compared in the methods that have both. The methods disagree on it if two put it in opposite orders, each by more than any stated margin, and it's otherwise too close to tell if one is within that margin. Signs are counted likewise. A percentage is null where the mean size is within the margin. Agreement between methods doesn't show that they're right.", "quantities": [{"quantity": "drift_lost", "methods_and_checks": ["Plane-wave PAW DFT in the DFT code gave the probabilities with which the face reflects each Bloch state at the Fermi level of a half-infinite crystal into each other one. Boltzmann's equation then gave what that costs a current along the face, with the crystal's own band velocities and one mean free path for all states. Nothing is fitted. Structures were relaxed in r²SCAN (with rVV10 under a sheet), in cells about 1 nm wide, but for steps and ordered layers. A learned potential first relaxed any defects and roughness, and annealed or melted any cover that was laid at random, which may have ordered. All methods share those structures. Faces and their endings were chosen by their geometry, and not by their energies. drift_lost is 0 for a face that keeps every electron's velocity along it, and 1 for a diffuse one, and it passes 1 where electrons are turned back. One minus it is the specularity that gives a thick film the same resistivity under Fuchs' boundary condition on this crystal's own Fermi surface. That isn't the one that the free-electron formula would fit, nor the share that keeps its wavevector. The added resistivity times the thickness is for one such face on a film that is much thicker than the mean free path, and doesn't depend on that path. Both are means over the current's directions in the face, unless one is named. A point defect's cross-section is the rise in drift_lost over the flat bare face's, times the area for each defect. The atoms are frozen. Left out are roughness on scales beyond the cell, any conduction by surface states or by a covering layer itself, collisions while an electron lingers at the face, and a thin film's own quantised bands. This method missed its lab check. The main method differed from 14 measured rises in resistivity of thin single-crystal films, of 6 elemental metals, by a factor of 1.8 on average (all too low), with a guessed roughness or cover and the other face diffuse. In the one magnet it was over fourfold too low. It differed from 12 measured effects of covering or roughening a face by a factor of 2.0 on average, and on differences between one metal's covers did hardly better than predicting none. Nearly all of those measurements are from one laboratory. No compound has a firm check. Earlier calculations of scattering at faces missed too. For adsorbates in eight small cells, a cutoff of 570 eV, a thicker slab and a denser self-consistent mesh each moved drift_lost by at most 1.5%, four times the summed k-points by at most 3% (but one bare face's by 7%), and a deeper and finer relaxation by at most 6%. Cells 1.5 times as wide moved it by at most 3% for four rough faces and by +13% for an oxidised one, and raised four lone adsorbates' cross-sections by 0 to 23%. A smearing of 0.2 eV can itself change a face's reflections. Quantum wave packets, in tight-binding models fitted to DFT, were run on wide unrelaxed films 4 to 10 nm thick, with a lifetime of 15 fs. Their rise over the bulk's resistivity was the following multiple of this model's for the same finite film: 1.07 to 1.4 for rough Cu(111) and Cu(100), 1.4 to 1.6 for rough Rh(111), 1.6 to 2.4 for rough Mo(100), 0.8 to 0.9 for flat Cu(111), 1.2 to 1.3 for flat Rh(111), and 1.6 to 1.9 for flat Mo(100). On flat Cu(100) they gave a rise of 2 to 4%, where this model gives under 0.5%."], "members": [{"member": "Mo(110)", "r²SCAN": 0.717, "PBEsol": 0.731, "LAK": 0.716}, {"member": "Mo(100)", "note": "In this cell the flat bare face is reconstructed, with its outermost atoms 0.25 Å rms off the crystal's period. It may differ in another cell or when warm. Its two samples' drift_lost differs by 0.06.", "r²SCAN": 0.828, "PBEsol": 0.825, "LAK": 0.833}, {"member": "Mo(211)", "r²SCAN": 0.726, "PBEsol": 0.745, "LAK": 0.724}, {"member": "Mo(111)", "note": "Its two samples' drift_lost differs by 0.13.", "r²SCAN": 0.875, "PBEsol": 0.872, "LAK": 0.873}], "agreement": {"margin": 0.02, "all methods": {"on_each_member's_sign": {"agree": 4, "disagree": 0}, "on_each_pair's_order": {"agree": 5, "disagree": 0, "too_close_to_tell": 1}}, "PBEsol against r²SCAN": {"on_each_member's_sign": {"agree": 4, "disagree": 0}, "on_each_pair's_order": {"agree": 5, "disagree": 0, "too_close_to_tell": 1}, "mean_difference": 0.00675, "mean_absolute_difference_as_percent_of_the_mean_size": 1.2, "mean_absolute_difference_in_changes_between_members_as_percent_of_their_mean_size": 14.4}, "LAK against r²SCAN": {"on_each_member's_sign": {"agree": 4, "disagree": 0}, "on_each_pair's_order": {"agree": 5, "disagree": 0, "too_close_to_tell": 1}, "mean_difference": 0.0, "mean_absolute_difference_as_percent_of_the_mean_size": 0.3, "mean_absolute_difference_in_changes_between_members_as_percent_of_their_mean_size": 3.8}}}, {"quantity": "one face's added resistivity times the film's thickness, in µΩ cm nm", "methods_and_checks": ["Plane-wave PAW DFT in the DFT code gave the probabilities with which the face reflects each Bloch state at the Fermi level of a half-infinite crystal into each other one. Boltzmann's equation then gave what that costs a current along the face, with the crystal's own band velocities and one mean free path for all states. Nothing is fitted. Structures were relaxed in r²SCAN (with rVV10 under a sheet), in cells about 1 nm wide, but for steps and ordered layers. A learned potential first relaxed any defects and roughness, and annealed or melted any cover that was laid at random, which may have ordered. All methods share those structures. Faces and their endings were chosen by their geometry, and not by their energies. drift_lost is 0 for a face that keeps every electron's velocity along it, and 1 for a diffuse one, and it passes 1 where electrons are turned back. One minus it is the specularity that gives a thick film the same resistivity under Fuchs' boundary condition on this crystal's own Fermi surface. That isn't the one that the free-electron formula would fit, nor the share that keeps its wavevector. The added resistivity times the thickness is for one such face on a film that is much thicker than the mean free path, and doesn't depend on that path. Both are means over the current's directions in the face, unless one is named. A point defect's cross-section is the rise in drift_lost over the flat bare face's, times the area for each defect. The atoms are frozen. Left out are roughness on scales beyond the cell, any conduction by surface states or by a covering layer itself, collisions while an electron lingers at the face, and a thin film's own quantised bands. This method missed its lab check. The main method differed from 14 measured rises in resistivity of thin single-crystal films, of 6 elemental metals, by a factor of 1.8 on average (all too low), with a guessed roughness or cover and the other face diffuse. In the one magnet it was over fourfold too low. It differed from 12 measured effects of covering or roughening a face by a factor of 2.0 on average, and on differences between one metal's covers did hardly better than predicting none. Nearly all of those measurements are from one laboratory. No compound has a firm check. Earlier calculations of scattering at faces missed too. For adsorbates in eight small cells, a cutoff of 570 eV, a thicker slab and a denser self-consistent mesh each moved drift_lost by at most 1.5%, four times the summed k-points by at most 3% (but one bare face's by 7%), and a deeper and finer relaxation by at most 6%. Cells 1.5 times as wide moved it by at most 3% for four rough faces and by +13% for an oxidised one, and raised four lone adsorbates' cross-sections by 0 to 23%. A smearing of 0.2 eV can itself change a face's reflections. Quantum wave packets, in tight-binding models fitted to DFT, were run on wide unrelaxed films 4 to 10 nm thick, with a lifetime of 15 fs. Their rise over the bulk's resistivity was the following multiple of this model's for the same finite film: 1.07 to 1.4 for rough Cu(111) and Cu(100), 1.4 to 1.6 for rough Rh(111), 1.6 to 2.4 for rough Mo(100), 0.8 to 0.9 for flat Cu(111), 1.2 to 1.3 for flat Rh(111), and 1.6 to 1.9 for flat Mo(100). On flat Cu(100) they gave a rise of 2 to 4%, where this model gives under 0.5%."], "members": [{"member": "Mo(110)", "r²SCAN": 7.55, "PBEsol": 7.5, "LAK": 7.8}, {"member": "Mo(100)", "note": "In this cell the flat bare face is reconstructed, with its outermost atoms 0.25 Å rms off the crystal's period. It may differ in another cell or when warm. Its two samples' drift_lost differs by 0.06.", "r²SCAN": 10.59, "PBEsol": 10.1, "LAK": 11.19}, {"member": "Mo(211)", "r²SCAN": 8.33, "PBEsol": 8.3, "LAK": 8.59}, {"member": "Mo(111)", "note": "Its two samples' drift_lost differs by 0.13.", "r²SCAN": 10.11, "PBEsol": 9.81, "LAK": 10.38}], "agreement": {"margin": 0.3, "all methods": {"on_each_member's_sign": {"agree": 4, "disagree": 0}, "on_each_pair's_order": {"agree": 5, "disagree": 0, "too_close_to_tell": 1}}, "PBEsol against r²SCAN": {"on_each_member's_sign": {"agree": 4, "disagree": 0}, "on_each_pair's_order": {"agree": 5, "disagree": 0, "too_close_to_tell": 1}, "mean_difference": -0.217, "mean_absolute_difference_as_percent_of_the_mean_size": 2.4, "mean_absolute_difference_in_changes_between_members_as_percent_of_their_mean_size": 15.0}, "LAK against r²SCAN": {"on_each_member's_sign": {"agree": 4, "disagree": 0}, "on_each_pair's_order": {"agree": 6, "disagree": 0}, "mean_difference": 0.345, "mean_absolute_difference_as_percent_of_the_mean_size": 3.8, "mean_absolute_difference_in_changes_between_members_as_percent_of_their_mean_size": 9.7}}}]}